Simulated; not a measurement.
{"formula": "Nb2PS10", "space_group": "P2_12_12", "property": "surface energy and band edges", "of": {"face": "(0 1 0)", "termination": "S, with 4 S at 1.15 Å beneath it as cut"}, "method": {"name": "r²SCAN+rVV10 on a slab, with HSE06 for the band edges that are marked so", "program": "dft", "known_error": "In our tests on ten faces, ionisation energies were on average 0.4 eV off in HSE06 and 0.8 in r²SCAN, and up to 1.1 and 1.7 too low (MgO), and seven faces' affinities 0.3 and 0.4 eV off on average, and up to 0.9 and 1.2; the surface energy is untested."}, "notes": ["The band edges given are the crystal's own.", "Broken S–S bonds may be left dangling, and a face that rebonds can have a far lower energy and other band edges.", "The surface stress is rough: in our test on one face of a metal, it went from 0.8 to 1.9 N/m with the mesh and the thickness.", "Layers, chains or molecules can stay where the learned potential left them, with forces under the limit, so the outer atoms' moves are unsure.", "The cut breaks 1.1 S–S (2.07 Å) bonds per nm², for the two new faces together.", "The slab is bare and stoichiometric. A learned potential (PET-OMat) chose its cut and starting positions, from which r²SCAN+rVV10 relaxed it, with its middle held. A reconstruction may have been missed.", "The remaining notes are on the crystal's structure and ground state.", "The gap in r²SCAN+rVV10 is typically 20 to 30% too narrow, by our tests."], "caution": "Some of these results are doubtful; see the notes after them.", "values": {"surface_energy_J_per_m2": 0.18, "ionisation_energy_eV": 6.05, "electron_affinity_eV": 4.39, "ionisation_energy_hse06_eV": 6.43, "electron_affinity_hse06_eV": 4.08, "work_function_eV": 5.82, "gap_at_face_eV": 0.0, "tensile_surface_stress_averaged_over_directions_N_per_m": 0.2, "outer_atoms_move_out_from_slab_middle_A": {"S": -0.11}}, "structure": {"cell": {"a": 12.991, "b": 13.84, "c": 7.195}, "sites": [["Nb", "4c", 0.0827, 0.2457, 0.4394], ["Nb", "4c", 0.2093, 0.748, 0.4314], ["P", "4c", 0.0571, 0.6539, 0.1226], ["S", "4c", 0.0601, 0.6187, 0.3997], ["S", "4c", 0.0663, 0.8128, 0.6464], ["S", "4c", 0.0655, 0.8765, 0.3901], ["S", "4c", 0.0716, 0.5327, 0.9455], ["S", "4c", 0.0736, 0.2718, 0.0804], ["S", "4c", 0.1508, 0.357, 0.6815], ["S", "4c", 0.1704, 0.1074, 0.5959], ["S", "4c", 0.1902, 0.7238, 0.0713], ["S", "4c", 0.2001, 0.3869, 0.4196], ["S", "4c", 0.2211, 0.1325, 0.3328]], "relaxed_in": "r²SCAN+rVV10", "starting_structure": "a measured one from the Crystallography Open Database", "slab": {"atoms": 104, "thickness_A": 27.7, "surface_cell": {"a": 7.2, "b": 12.99, "gamma": 90.0}}}, "ground_state": {"method": "r²SCAN+rVV10", "program": "dft", "energy_above_hull_meV_per_atom": 0, "magnetic_order": "none"}, "notes_on_the_results": {"notes": ["The face has states of its own at the Fermi level. Moments or a larger reconstruction could open a gap and lower the energy.", "HSE06 was run on a mesh that is coarse for a slab with no gap, so its band edges are less sure."]}, "run_times": {"this_property": ["The learned potential PET-OMat, first guess at the structure, which DFT may not use (52 atoms): 17 s on 4 vCPUs (AMD EPYC).", "The learned potential PET-OMat, screening and relaxations of candidate slabs, 6 runs: from 12 s (at most 128 atoms) to 12 min (at most 128 atoms, 9 faces) on 16 vCPUs (AMD EPYC), summing to 35 min.", "r²SCAN+rVV10 relaxation in a fixed cell, 5 runs (cell with vacuum): from 8.9 min (52 atoms, 18 k-points, 3 steps) to 2.5 h (156 atoms, 2 k-points, 14 steps) on 16 vCPUs (AMD EPYC), summing to 4.5 h.", "r²SCAN+rVV10 relaxation in a fixed cell, 3 runs (cell with vacuum): from 21 min (156 atoms, 4 k-points, 4 steps) to 4.9 h (260 atoms, 6 k-points, 8 steps) on 32 vCPUs, summing to 6.2 h.", "r²SCAN+rVV10 single point, 9 runs: from 44 s (52 atoms, 16 k-points) to 9.5 min (52 atoms, 220 k-points) on 16 vCPUs (AMD EPYC), summing to 34 min.", "r²SCAN+rVV10 single point, 6 runs (cell with vacuum): from 6.5 min (156 atoms, 4 k-points) to 86 min (156 atoms, 20 k-points) on 32 vCPUs, summing to 3.6 h.", "r²SCAN+rVV10 single point with band energies, 2 runs (cell with vacuum): 38 min (156 atoms, 4 k-points, bands at 12 k-points) and 1.7 h (260 atoms, 15 k-points, bands at 9 k-points) on 32 vCPUs (AMD EPYC).", "r²SCAN+rVV10 single point with band energies, 2 runs (52 atoms, bands at 1 k-point): 50 s (8 k-points) and 62 s (12 k-points) on 16 vCPUs.", "HSE06 single point with band energies (52 atoms, 4 k-points, bands at 3 k-points): 5.1 min on 32 vCPUs (AMD EPYC).", "HSE06 single point, 2 runs (cell with vacuum): 9.4 min (104 atoms, 1 k-point) and 40 min (52 atoms, 6 k-points) on 16 vCPUs (AMD EPYC).", "HSE06 single point, out of memory (156 atoms, 4 k-points, cell with vacuum): 75 s on 16 vCPUs (AMD EPYC).", "Together these used 492 vCPU-hours.", "These runs were for 4 cuts of its faces together."]}}